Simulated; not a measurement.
{"formula": "ZnRhF6", "space_group": "R-3", "property": "shifts of the vibrations at Γ with pressure", "method": {"name": "harmonic modes at Γ, from force constants by displacements in r²SCAN, in cells with 1% less and more volume, with the shape and atoms relaxed, in the same magnetic order", "program": "The DFT code, with our own scripts for the modes and their slopes", "known_error": "We haven't tested a magnet's slopes against measurement, but in 14 insulators without moments, half of 62 measured slopes, all under 10 cm⁻¹ per GPa, were met within 0.4."}, "notes": ["A Grüneisen parameter is −d ln ν/d ln V, and a slope is that times the frequency over the bulk modulus, both at zero pressure and 0 K.", "In our tests, two codes' Grüneisen parameters differed by up to 0.15 for lines above 170 cm⁻¹, and mostly by up to 0.4 for those from 90 to 150, and none under 90 was compared. For a line near 90 cm⁻¹ that pressure softens fast, they were −5.9 and −4.4.", "Polar modes are taken at their transverse frequencies.", "The remaining notes are on the crystal's structure and ground state.", "r²SCAN can choose the wrong magnetic order, or give one to a crystal that really has none."], "caution": "The crystal's structure or ground state is in some doubt; see the notes after the results.", "structure": {"cell": {"a": 4.978, "c": 13.664}, "sites": [["Zn", "3a", 0, 0, 0], ["Rh", "3b", 0, 0, 0.5], ["F", "18f", 0.0118, 0.3628, 0.2486]], "relaxed_in": "r²SCAN", "starting_structure": "a calculated one from the Materials Project"}, "values": {"highest_mode_slope_cm-1_per_GPa": 2.4, "highest_mode_gruneisen_parameter": 0.14, "least_gruneisen_parameter_of_modes_from_50_cm-1": -0.2, "modes": [{"frequency_cm-1": 137, "symmetry": "Eg", "allowed_in": "Raman", "gruneisen_parameter": 2.4, "slope_cm-1_per_GPa": 9.4, "kinetic_energy_and_motion": "F 100%"}, {"frequency_cm-1": 165, "symmetry": "Eu", "allowed_in": "infrared", "gruneisen_parameter": -0.2, "slope_cm-1_per_GPa": -1.1, "kinetic_energy_and_motion": "F 58%, Zn 39%"}, {"frequency_cm-1": 177, "symmetry": "Au", "allowed_in": "infrared", "gruneisen_parameter": 0.41, "slope_cm-1_per_GPa": 2.1, "kinetic_energy_and_motion": "Zn 61%, F 36%"}, {"frequency_cm-1": 213, "symmetry": "Eu", "allowed_in": "infrared", "gruneisen_parameter": 0.31, "slope_cm-1_per_GPa": 1.9, "kinetic_energy_and_motion": "F 56%, Zn 27%, Rh 17%"}, {"frequency_cm-1": 227, "symmetry": "Ag", "allowed_in": "Raman", "gruneisen_parameter": 1.96, "slope_cm-1_per_GPa": 12.7, "kinetic_energy_and_motion": "F 100%"}, {"frequency_cm-1": 248, "symmetry": "Eg", "allowed_in": "Raman", "gruneisen_parameter": 0.53, "slope_cm-1_per_GPa": 3.7, "kinetic_energy_and_motion": "F 100%; stretches Zn–F"}, {"frequency_cm-1": 254, "symmetry": "Ag", "allowed_in": "Raman", "gruneisen_parameter": 1.17, "slope_cm-1_per_GPa": 8.5, "kinetic_energy_and_motion": "F 100%"}, {"frequency_cm-1": 255, "symmetry": "Au", "allowed_in": "infrared", "gruneisen_parameter": 0.3, "slope_cm-1_per_GPa": 2.2, "kinetic_energy_and_motion": "F 74%, Rh 25%"}, {"frequency_cm-1": 341, "symmetry": "Au", "allowed_in": "infrared", "gruneisen_parameter": 1.04, "slope_cm-1_per_GPa": 10.1, "kinetic_energy_and_motion": "F 76%, Zn 16%; stretches Zn–F"}, {"frequency_cm-1": 353, "symmetry": "Eg", "allowed_in": "Raman", "gruneisen_parameter": 0.53, "slope_cm-1_per_GPa": 5.3, "kinetic_energy_and_motion": "F 100%; stretches Rh–F"}, {"frequency_cm-1": 355, "symmetry": "Eu", "allowed_in": "infrared", "gruneisen_parameter": 0.68, "slope_cm-1_per_GPa": 6.8, "kinetic_energy_and_motion": "F 72%, Rh 18%; stretches Zn–F"}, {"frequency_cm-1": 565, "symmetry": "Au", "allowed_in": "infrared", "gruneisen_parameter": 0.35, "slope_cm-1_per_GPa": 5.6, "kinetic_energy_and_motion": "F 73%, Rh 27%; stretches Rh–F"}, {"frequency_cm-1": 566, "symmetry": "Eu", "allowed_in": "infrared", "gruneisen_parameter": 0.25, "slope_cm-1_per_GPa": 4.0, "kinetic_energy_and_motion": "F 74%, Rh 26%; stretches Rh–F"}, {"frequency_cm-1": 612, "symmetry": "Ag", "allowed_in": "Raman", "gruneisen_parameter": 0.14, "slope_cm-1_per_GPa": 2.4, "kinetic_energy_and_motion": "F 100%; stretches Rh–F and Zn–F"}], "bulk_modulus_GPa": 35, "percent_change_of_axes_for_1_percent_of_volume": {"a": 0.51, "c": -0.02}}, "ground_state": {"method": "r²SCAN", "program": "dft", "energy_above_hull_meV_per_atom": 0, "magnetic_order": "ferromagnetic", "kind_of_order_is_decided_in_this_method": false}, "notes_on_the_results": {"notes": ["A separate calculation of its harmonic spectrum, by frozen waves, found no imaginary mode at its own wavevectors.", "The remaining notes are on the crystal's structure and ground state.", "The magnetic order is undecided, since the lowest states are too close to rank with confidence.", "The gap depends on the order: in r²SCAN and on the same k-points, another state, with opposed spins and no net moment, has a gap that is 0.06 eV wider.", "Without a U, the gap in r²SCAN of a compound with moments on an open d shell can be several times too narrow.", "The ground state leaves out spin–orbit coupling, which is strong on Rh, and can change or remove the moments, and with them the order and any gap."]}, "run_times": {"this_property": ["r²SCAN relaxation in a fixed cell, 5 runs (8 atoms, 432 k-points, spin-polarised): from 8 s (1 step) to 13 s (4 steps) on 16 vCPUs (AMD EPYC), summing to 50 s.", "r²SCAN finite-difference Γ-point phonons with their ground state, 3 runs (8 atoms, 432 k-points, spin-polarised): 1.8 to 2.3 min each on 16 vCPUs (AMD EPYC), summing to 6.3 min.", "Together these used 1.9 vCPU-hours."]}}